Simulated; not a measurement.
{"formula": "In3AlN4", "space_group": "Cm", "property": "orbital make-up of the electronic states", "method": {"name": "r²SCAN, with Löwdin's projections of the states", "program": "our DFT code", "known_error": "In our tests on 61 crystals, our DFT code and VASP agreed within 0.05 eV on a centre and 1 point on a share nine times in ten, but another choice of orbitals often changes a share by 10 to 60% of itself, and typically moves a centre by 0.1 eV, or by 0.3 for an early metal's d and 0.7 for a metal's p."}, "notes": ["Our DFT code projects the states on free atoms' orbitals, made orthogonal by Löwdin's method, and our own script averages over energy, so counts and shares are approximate.", "A shell's centre is the mean energy of the middle 80% of its filled states, over all its element's atoms, and its marks are the means around their 10% and 90% points. Its count includes its share of the bonds, so a formally empty shell has one too.", "What a shell has below the lowest energy that is counted, as in the 2s bands of N, O and F, is left out, so its count can be short.", "Energies are from the valence-band top, and states are counted down to −12 eV, or −17 for In 5s. A shell may have gaps between its marks, so its centre is a mean and needn't be a level. Weight in a distant band can pull a mark far out, and the centre too.", "The shares of the highest filled and the lowest empty state are means over any states that are degenerate with them. Those within 0.3 eV can differ, since a flatter band nearby can outweigh that state.", "These states are calculated without spin–orbit coupling, which would split In 5p."], "caution": "Some of these results are doubtful; see the notes after them.", "values": {"filled_shells": {"In 5s": {"electrons_per_atom": 0.8, "centre_eV": -5.74, "lower_mark_eV": -14.3, "upper_mark_eV": -2.7}, "In 5p": {"electrons_per_atom": 1.0, "centre_eV": -3.02, "lower_mark_eV": -8.5, "upper_mark_eV": -1.0}, "Al 3p": {"electrons_per_atom": 0.8, "centre_eV": -3.26, "lower_mark_eV": -6.6, "upper_mark_eV": -1.7}, "N 2p": {"electrons_per_atom": 4.3, "centre_eV": -2.41, "lower_mark_eV": -5.0, "upper_mark_eV": -0.7}}, "shares_within_0.3_eV_of_the_valence_band_top_percent": {"N 2p": 91, "In 5p": 4, "the rest": 5}, "shares_within_0.3_eV_of_the_conduction_band_bottom_percent": {"In 5s": 38, "N 2p": 18, "In 5p": 3, "the rest": 41}, "shares_of_the_highest_filled_state_percent": {"N 2p": 93, "In 5p": 2, "the rest": 5}, "shares_of_the_lowest_empty_state_percent": {"In 5s": 45, "N 2p": 7, "the rest": 48}}, "structure": {"cell": {"a": 12.596, "b": 3.421, "c": 5.952, "beta": 117.86}, "sites": [["In", "2a", 0, 0, 0], ["In", "2a", 0.2424, 0, 0.9055], ["In", "2a", 0.4867, 0, 0.4897], ["Al", "2a", 0.7442, 0, 0.4169], ["N", "2a", 0.1964, 0, 0.2227], ["N", "2a", 0.4326, 0, 0.0973], ["N", "2a", 0.6818, 0, 0.6555], ["N", "2a", 0.9157, 0, 0.5901]], "relaxed_in": "r²SCAN", "starting_structure": "an ordered model of a disordered alloy, made by putting other elements into a structure from the Materials Project or the Crystallography Open Database and relaxing it with the learned potential PET-OMat"}, "ground_state": {"method": "r²SCAN", "program": "our DFT code", "energy_above_hull_meV_per_atom": 69, "magnetic_order": "none"}, "notes_on_the_results": {"notes": ["The rest of the states lies in shells that aren't named, such as most elements' outer s, or in no orbital, as between the atoms. At the conduction-band bottom it is so large that the named shells are a poor description.", "The remaining notes are on the crystal's structure and ground state.", "At its size, the gap in r²SCAN is typically 20 to 40% too narrow, by our tests, and can be under half the real one."]}, "run_times": {"this_property": ["Our DFT code, r²SCAN single point with density of states (8 atoms, 486 k-points, 3,179-point k-mesh for the density of states): 38 s on 16 vCPUs (AMD EPYC)."]}}